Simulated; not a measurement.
{"formula": "Na2Ag2PuTe4", "space_group": "C2/m", "property": "Bader charges", "method": {"name": "r²SCAN+rVV10, with Bader's analysis of the density", "program": "our DFT code", "known_error": "In our tests on over 100 crystals, our DFT code's and VASP's mean charges of an element differed by 0.01 e in the median, and by about 0.3 e at most, in perchlorates, where our DFT code's match a calculation with all the electrons."}, "notes": ["Sites are numbered by element in the order of the structure's list, and are given only where an element's atoms differ by 0.05 e or more.", "A Bader charge is not an oxidation state: in a salt it's usually smaller, and in an alloy it also counts how the atoms share the space.", "Our own script averages the atoms' charges, and gives any maximum of the density on a bond between two like atoms of a non-metal or metalloid to those atoms.", "Electrons between the atoms, as in an electride, count as an atom's unless the density has a maximum there.", "The values leave out spin–orbit coupling.", "The remaining notes are on the crystal's structure and ground state.", "A partly filled 5f shell has several states in r²SCAN, and a calculation can end in one that is up to 0.1 eV per atom above the lowest, with another gap and another ranking of the magnetic orders. In our tests, r²SCAN's volumes for metals with moments on plutonium ran from 6% too small to 10% too large.", "The ground state's moments on plutonium are the spins alone, without the orbital moments that spin–orbit coupling brings. The real moments on plutonium, and their order, may be quite different, and in many such metals they vanish.", "DFT can miss strong correlation in the 5f bands of plutonium, so the real states at the Fermi level may be quite different.", "r²SCAN+rVV10 can give a metal moments that are too large, or that the real one lacks, and can choose the wrong order."], "values": {"mean_charges_e": {"Na": 0.86, "Ag": 0.05, "Pu": 1.57, "Te": -0.85}, "charges_of_unlike_sites_e": {"Te1": -0.74, "Te2": -0.96}, "mean_basin_volumes_Å3": {"Na": 10.5, "Ag": 21.5, "Pu": 21.8, "Te": 42.0}}, "structure": {"cell": {"a": 15.746, "b": 4.362, "c": 8.084, "beta": 113.81}, "sites": [["Na", "4i", 0.129, 0, 0.5716], ["Ag", "4i", 0.3131, 0, 0.0024], ["Pu", "2a", 0, 0, 0], ["Te", "4i", 0.2125, 0, 0.236], ["Te", "4i", 0.4963, 0, 0.2635]], "relaxed_in": "r²SCAN+rVV10", "starting_structure": "a calculated one from the Alexandria database"}, "ground_state": {"method": "r²SCAN+rVV10", "program": "our DFT code", "energy_above_hull_meV_per_atom": 18, "magnetic_order": "antiferromagnetic"}, "notes_on_the_results": {"notes": ["The remaining notes are on the crystal's structure and ground state.", "Spin–orbit coupling takes the ground state's density of states at the Fermi level from 0.30 to 0.39 per eV per atom."]}, "run_times": {"this_property": ["Our DFT code, r²SCAN+rVV10 single point with Bader charges (18 atoms, 225 k-points, spin-polarised): 5.4 min on 16 vCPUs (Intel Xeon)."]}}